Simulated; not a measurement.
{"material": "I4/mmm Pt₂Si(101) on I4/mcm Hf₂Si(211)", "family": "joints between two conductors", "design": {"substrate": "Hf2Si", "film": "Pt2Si", "fit": 1}, "method": "One abrupt interface between two stoichiometric slabs in vacuum, at 0 K, with the film strained to the substrate. Indices are on the axes of each space group's standard setting. Each crystal was relaxed beforehand in r²SCAN+rVV10 in VASP. The learned potential PET-MAD ranked its faces and endings, and with D3 chose the arrangement, and but for magnetic metals and some other magnets set the film's thinning and inner displacements and each slab's far face, which DFT holds as they are. r²SCAN+rVV10 in our DFT code (PAW, 480 eV, dipole correction) relaxed up to 6 Å on each side of the interface, and the same atoms of each slab alone, for up to three pairs of endings. The values are those of the pair with the highest work of separation less the cost of its two cuts, which is the potential's less what the bare slabs gain in DFT.", "check_against_measurements": {"summary": "The works were compared with published values for 30 pairs. The 6 pairs of solid elements, whose values rest on estimated surface energies, were 0.27 J/m² off (root mean square), but the 24 of a metal on a carbide, nitride or boride, mostly measured as liquid drops and then raised by 28% (the median by which the solid metals' calculated surface energies exceed their liquids' measured surface tensions), were 1.3 J/m² too high on average, and their differences hardly beat predicting none (1.15 against 1.26 J/m²). The work functions of 41 faces, nearly all of elements, were 0.31 eV off, and 0.11 eV too low on average. Works between other compounds, and the distance, are unchecked. About a fifth of the library was added after this comparison: most of its magnets, ordered alloys and semimetals, every crystal of over 24 atoms, and those with Pr, Nd or a noble gas.", "properties": {"work of separation": {"bar": "missed, with an error in a change of 1.18 J/m², against a bar of 0.45 and 1.44 for predicting no change", "least_change_taken_as_resolved": "1.45 J/m²"}, "contact potential": {"bar": "missed, with an error in a change of 0.41 eV, against a bar of 0.30 and 0.82 for predicting no change", "least_change_taken_as_resolved": "0.45 eV"}}}, "warnings": ["Nothing tests how far the two crystals would react in time, or whether this interface could be grown. Other faces, endings or oxygen contents can give very different values."], "substrate": {"formula": "Hf2Si", "space_group": "I4/mcm", "lattice_lengths_A": [6.538, 6.538, 5.157], "face": "(211)", "cells_in_the_ending": 1, "outer_planes_before_relaxing": "HfSi, Hf₂ at 0.6 Å, HfSi at 1.2 Å, HfSi at 2.7 Å", "on_the_relaxed_bare_face": "each element's outermost atom lies at a depth of 0.0 Å for Si and 0.4 Å for Hf", "bare_work_function_eV": 4.24}, "film": {"formula": "Pt2Si", "space_group": "I4/mmm", "lattice_lengths_A": [3.938, 3.938, 5.954], "face": "(101)", "cells_in_the_ending": 1, "outer_planes_before_relaxing": "Pt, Si at 0.8 Å, Pt at 1.6 Å", "on_the_relaxed_bare_face": "each element's outermost atom lies at a depth of 0.0 Å for Pt and 0.4 Å for Si", "note": "The lattice lengths are the unstrained crystal's, and the bare levels the strained film's.", "bare_work_function_eV": 5.17}, "fit": "6 cells of Pt₂Si(101) on 2 of Hf₂Si(211), with [1-1-1] along [01-1], in 86.7 Å² and 132 atoms; the film is strained by +2.9% and −0.1% in the plane and −1.4% along its normal", "values": {"work_of_separation_J_per_m2": 3.46, "shortest_distance_across_A": 2.24, "contact_potential_eV": 0.93}, "standard_errors": {}, "definitions": {"work_of_separation_J_per_m2": "The energy to part the interface into two relaxed slabs, with the film still strained.", "shortest_distance_across_A": "The shortest distance between an atom of the substrate and one of the film.", "contact_potential_eV": "The film's work function less the substrate's, on the bare faces that join."}, "search": ["the learned potential PET-MAD, with D3's dispersion, relaxed 32 placings, and has a work of separation of 3.74 J/m² for this one", "Hf₂Si ends, before relaxing and in one cell of its face, in HfSi, Hf₂ at 0.6 Å, HfSi at 1.2 Å, HfSi at 2.7 Å", "Pt₂Si ends, before relaxing and in one cell of its face, in Pt, Si at 0.8 Å, Pt at 1.6 Å"], "other_endings": [], "bonding": "shortest distance across 2.24 Å (Pt–Si, the film's atom first); contacts within 1.17 times their covalent radii and 0.7 Å of both atoms' shortest: Pt–Si 4.6 per nm² at 2.24–2.59 Å, Pt–Hf 16.2 per nm² at 2.63–3.23 Å, Si–Hf 8.1 per nm² at 2.80–3.23 Å", "structure": {"cell_A": [[-1.526, 8.186, 0.0], [-10.587, 0.0, 0.0], [0.0, 0.0, 38.4]], "symbols": "Si Hf Hf Hf Hf Si Si Hf Hf Hf Hf Si Si Hf Hf Hf Hf Si Si Hf Hf Hf Hf Si Si Hf Hf Hf Hf Si Si Hf Hf Hf Hf Si Si Hf Hf Hf Hf Si Si Hf Hf Hf Hf Si Si Hf Hf Hf Hf Si Si Hf Hf Hf Hf Si Pt Si Pt Pt Si Pt Pt Si Pt Pt Si Pt Pt Si Pt Pt Si Pt Pt Si Pt Pt Si Pt Pt Si Pt Pt Si Pt Pt Si Pt Pt Si Pt Pt Si Pt Pt Si Pt Pt Si Pt Pt Si Pt Pt Si Pt Pt Si Pt Pt Si Pt Pt Si Pt Pt Si Pt Pt Si Pt Pt Si Pt Pt Si Pt", "substrate_atoms": 60, "positions_from_the_learned_potential_A": [[-3.6, 7.6, 7.25], [-4.85, 3.17, 7.62], [-2.29, 5.22, 7.89], [-6.3, 8.11, 7.97], [-2.26, 1.97, 8.32], [-4.91, 5.79, 8.44], [-0.91, 3.88, 9.83], [-3.54, 7.62, 10.05], [-4.8, 1.55, 10.36], [-3.56, 4.38, 10.49], [-6.3, 6.47, 10.81], [-2.15, 2.04, 11.09], [-3.41, 0.18, 12.35], [-0.77, 3.92, 12.59], [-3.54, 6.02, 12.91], [-0.76, 0.67, 13.07], [-3.54, 2.76, 13.39], [-6.19, 6.5, 13.62], [-2.16, 4.65, 14.93], [-3.31, 0.24, 15.13], [-0.77, 2.31, 15.5], [-4.82, 5.13, 15.61], [-2.31, 7.23, 15.96], [-3.43, 2.82, 16.22], [-4.72, 0.97, 17.43], [-2.06, 4.7, 17.75], [-4.91, 6.84, 17.89], [-2.03, 1.5, 18.16], [-4.78, 3.51, 18.61], [-2.35, 7.26, 18.67], [-8.89, 7.6, 7.25], [-10.14, 3.17, 7.62], [-7.59, 5.22, 7.89], [-11.59, 8.11, 7.97], [-7.55, 1.97, 8.32], [-10.21, 5.79, 8.44], [-6.2, 3.88, 9.83], [-8.84, 7.62, 10.05], [-10.09, 1.55, 10.36], [-8.85, 4.38, 10.49], [-11.6, 6.47, 10.81], [-7.44, 2.04, 11.09], [-8.7, 0.18, 12.35], [-6.06, 3.92, 12.59], [-8.84, 6.02, 12.91], [-6.06, 0.67, 13.07], [-8.83, 2.76, 13.39], [-11.48, 6.5, 13.62], [-7.46, 4.64, 14.87], [-8.59, 0.19, 15.13], [-6.06, 2.31, 15.47], [-10.11, 5.12, 15.66], [-7.59, 7.28, 15.79], [-8.66, 2.75, 16.13], [-9.95, 0.87, 17.43], [-7.36, 4.68, 17.61], [-10.21, 6.7, 18.19], [-7.36, 1.41, 18.22], [-10.0, 3.42, 18.32], [-7.52, 7.26, 18.33], [-7.9, 0.87, 31.15], [-5.62, 1.34, 30.73], [-7.92, 7.23, 29.78], [-5.67, 1.32, 28.22], [-7.94, 7.26, 27.4], [-7.92, 0.91, 26.62], [-7.9, 7.39, 24.98], [-7.87, 1.04, 24.19], [-5.6, 1.51, 23.32], [-7.98, 1.18, 21.79], [-9.42, 2.97, 21.02], [-7.98, 7.5, 20.53], [-8.66, 4.96, 31.15], [-6.38, 5.43, 30.73], [-7.16, 3.14, 29.78], [-6.43, 5.42, 28.22], [-7.18, 3.16, 27.4], [-8.69, 5.0, 26.62], [-7.14, 3.3, 24.98], [-8.63, 5.14, 24.2], [-6.36, 5.6, 23.39], [-8.63, 5.18, 21.82], [-10.28, 7.07, 21.0], [-7.21, 3.46, 20.09], [-5.64, 7.69, 31.15], [-3.36, 8.16, 30.73], [-4.14, 5.86, 29.78], [-3.41, 8.14, 28.22], [-4.16, 5.89, 27.4], [-5.67, 7.73, 26.62], [-4.12, 6.02, 24.98], [-5.64, 7.85, 24.18], [-1.83, 0.16, 23.43], [-5.55, 7.78, 21.78], [-5.71, 1.59, 20.82], [-3.94, 5.93, 20.2], [-4.88, 3.6, 31.15], [-2.6, 4.06, 30.73], [-3.38, 1.77, 29.78], [-2.65, 4.05, 28.22], [-3.4, 1.8, 27.4], [-4.9, 3.64, 26.62], [-3.36, 1.93, 24.98], [-4.86, 3.76, 24.18], [-2.59, 4.21, 23.35], [-4.93, 3.81, 21.76], [-6.34, 5.65, 20.79], [-3.37, 1.89, 20.43], [-1.86, 6.33, 31.15], [-10.16, 6.79, 30.73], [-10.94, 4.5, 29.78], [-10.22, 6.78, 28.22], [-10.96, 4.53, 27.4], [-1.88, 6.36, 26.62], [-10.92, 4.66, 24.98], [-1.84, 6.49, 24.23], [-10.14, 6.99, 23.41], [-1.86, 6.57, 21.89], [-1.76, 0.13, 20.95], [-10.95, 4.81, 20.35], [-1.09, 2.23, 31.15], [-9.4, 2.7, 30.73], [-10.18, 0.41, 29.78], [-9.45, 2.69, 28.22], [-10.2, 0.43, 27.4], [-1.12, 2.27, 26.62], [-10.16, 0.57, 24.98], [-1.09, 2.41, 24.2], [-9.4, 2.9, 23.44], [-1.03, 2.37, 21.79], [-2.56, 4.11, 20.85], [-10.08, 0.75, 19.91]], "relaxed_positions_A": [[-3.6, 7.6, 7.25], [-4.85, 3.17, 7.62], [-2.29, 5.22, 7.89], [-6.3, 8.11, 7.97], [-2.26, 1.97, 8.32], [-4.91, 5.79, 8.44], [-0.91, 3.88, 9.83], [-3.54, 7.62, 10.05], [-4.8, 1.55, 10.36], [-3.56, 4.38, 10.49], [-6.3, 6.47, 10.81], [-2.15, 2.04, 11.09], [-3.41, 0.18, 12.35], [-0.77, 3.92, 12.59], [-3.54, 6.02, 12.91], [-0.76, 0.67, 13.07], [-3.54, 2.76, 13.39], [-6.19, 6.5, 13.62], [-2.17, 4.65, 14.92], [-3.3, 0.23, 15.11], [-0.78, 2.31, 15.49], [-4.82, 5.14, 15.61], [-2.31, 7.21, 15.95], [-3.43, 2.82, 16.2], [-4.72, 0.96, 17.4], [-2.07, 4.7, 17.75], [-4.9, 6.84, 17.94], [-2.02, 1.49, 18.18], [-4.78, 3.51, 18.56], [-2.33, 7.24, 18.69], [-8.89, 7.6, 7.25], [-10.14, 3.17, 7.62], [-7.59, 5.22, 7.89], [-11.59, 8.11, 7.97], [-7.55, 1.97, 8.32], [-10.21, 5.79, 8.44], [-6.2, 3.88, 9.83], [-8.84, 7.62, 10.05], [-10.09, 1.55, 10.36], [-8.85, 4.38, 10.49], [-11.6, 6.47, 10.81], [-7.44, 2.04, 11.09], [-8.7, 0.18, 12.35], [-6.06, 3.92, 12.59], [-8.84, 6.02, 12.91], [-6.06, 0.67, 13.07], [-8.83, 2.76, 13.39], [-11.48, 6.5, 13.62], [-7.47, 4.64, 14.88], [-8.59, 0.19, 15.12], [-6.07, 2.33, 15.46], [-10.12, 5.12, 15.65], [-7.6, 7.26, 15.78], [-8.68, 2.75, 16.13], [-9.97, 0.86, 17.41], [-7.39, 4.67, 17.65], [-10.18, 6.71, 18.16], [-7.37, 1.43, 18.19], [-10.03, 3.42, 18.31], [-7.54, 7.28, 18.32], [-7.88, 0.85, 31.16], [-5.6, 1.31, 30.74], [-7.9, 7.21, 29.79], [-5.65, 1.3, 28.22], [-7.92, 7.23, 27.41], [-7.9, 0.88, 26.63], [-7.88, 7.37, 24.99], [-7.86, 1.02, 24.2], [-5.59, 1.48, 23.35], [-7.96, 1.16, 21.79], [-9.4, 2.97, 21.0], [-7.95, 7.48, 20.51], [-8.64, 4.94, 31.16], [-6.36, 5.41, 30.74], [-7.14, 3.11, 29.79], [-6.41, 5.39, 28.22], [-7.16, 3.14, 27.41], [-8.67, 4.98, 26.63], [-7.12, 3.27, 24.99], [-8.62, 5.13, 24.21], [-6.35, 5.57, 23.39], [-8.62, 5.16, 21.83], [-10.25, 7.08, 20.99], [-7.19, 3.45, 20.1], [-5.62, 7.67, 31.16], [-3.34, 8.13, 30.74], [-4.12, 5.84, 29.79], [-3.39, 8.12, 28.22], [-4.14, 5.87, 27.41], [-5.65, 7.71, 26.63], [-4.1, 6.0, 24.99], [-5.62, 7.83, 24.19], [-1.82, 0.15, 23.43], [-5.55, 7.79, 21.8], [-5.69, 1.57, 20.88], [-3.96, 5.95, 20.24], [-4.86, 3.57, 31.16], [-2.58, 4.04, 30.74], [-3.36, 1.75, 29.79], [-2.63, 4.03, 28.22], [-3.38, 1.78, 27.41], [-4.88, 3.61, 26.63], [-3.34, 1.91, 24.99], [-4.83, 3.74, 24.19], [-2.57, 4.22, 23.32], [-4.93, 3.8, 21.77], [-6.33, 5.64, 20.78], [-3.38, 1.91, 20.43], [-1.84, 6.3, 31.16], [-10.14, 6.77, 30.74], [-10.92, 4.48, 29.79], [-10.2, 6.76, 28.22], [-10.94, 4.5, 27.41], [-1.86, 6.34, 26.63], [-10.9, 4.64, 24.99], [-1.83, 6.46, 24.21], [-10.12, 6.97, 23.41], [-1.84, 6.62, 21.86], [-1.77, 0.15, 20.94], [-10.93, 4.83, 20.35], [-1.07, 2.21, 31.16], [-9.38, 2.68, 30.74], [-10.16, 0.38, 29.79], [-9.43, 2.66, 28.22], [-10.18, 0.41, 27.41], [-1.1, 2.25, 26.63], [-10.14, 0.54, 24.99], [-1.09, 2.4, 24.19], [-9.39, 2.87, 23.44], [-1.01, 2.39, 21.77], [-2.56, 4.12, 20.83], [-10.06, 0.75, 19.88]], "largest_force_eV_per_A": 0.019}, "run_times": ["structure search with the learned potential PET-MAD and D3 (132 atoms): 238 s on 16 vCPUs (AMD EPYC).", "r²SCAN+rVV10 relaxation of a slab in our DFT code, 3 runs (60 to 132 atoms): 61 to 266 s each on 16 vCPUs (AMD EPYC, Intel Xeon).", "r²SCAN+rVV10 single point of a slab in our DFT code, 3 runs (60 to 132 atoms): 54 to 447 s each on 16 vCPUs (AMD EPYC)."]}